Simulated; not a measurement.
{"title": "Zn in place of Ga, by its depth in GaN(10-10)", "sort": "surface segregation", "process": "epitaxy on GaN from the vapour, or its doping, pretreatment or contamination", "equation": "Zn (deep) + Ga (shallow) → Zn (shallow) + Ga (deep)", "surface": "GaN(10-10): the unreconstructed m-plane. It is clean.", "series": [{"series": "surface segregation, as the dopant changes (its sublattice: cation sites; crystal: GaN; face: (10-10); cover: none)", "what_changes": "the dopant", "here": "Zn"}, {"series": "surface segregation, as the face changes (dopant: Zn; its sublattice: cation sites; crystal: GaN; cover: none)", "what_changes": "the face", "here": "(10-10)"}, {"series": "surface segregation, as the crystal changes (dopant: Zn; its sublattice: cation sites; face: (10-10); cover: none)", "what_changes": "the crystal", "here": "GaN"}], "method": {"slab": "The slab has 10 atomic layers, and was built at the bulk's r²SCAN+rVV10 lattice constants. Its lowest two layers are held, as is the underside's ending of H. The top's reconstruction and cover were chosen, and weren't tested against others. The dopant was relaxed from the lattice's sites. No other form, such as an interstitial, was searched for. For this record DFT relaxed all but the 48 held atoms of the slab's 176 (Ga₇₉ZnN₈₀H₁₆), in a periodic cell of 12.71 by 10.35 Å at 90° (1.32 nm²) that is 25 Å high.", "dft": "Plane-wave PAW DFT in our DFT code, with a cutoff of 510 eV (around which the plane waves fade out), a 2×2 mesh of k-points shifted from Γ by 0.5 and 0.5 of a step, Gaussian smearing of 0.02 eV and a dipole correction. Structures were converged on r²SCAN+rVV10's own forces, to 0.03 eV/Å unless a doubt says otherwise, by our optimiser, in which a learned potential only chooses the next point. Each energy is then a single point with a search for lower electronic states, magnetic ones included. The values in HSE06-D3(BJ), rev-vdW-DF2 and RPBE are such single points on r²SCAN+rVV10's structures, and not those methods' own minima or saddles. RPBE has no dispersion term, so can put a state that dispersion binds, as it does a large adsorbed molecule, far too high.", "search": "Each slab was relaxed by DFT from the built lattice, with no search for rebuilt forms, so a lower form may exist."}, "known_errors": ["This sort of step missed our check against measurements. Against 6 measured segregation enthalpies on Si(001) and Ge(001), r²SCAN+rVV10 was off by 0.29 eV on average (53% of their mean size), and too low in 4. On the same structures the error was 0.30 eV (53%) in HSE06-D3(BJ), 0.26 eV (47%) in rev-vdW-DF2, 0.28 eV (51%) in RPBE. Of 9 differences over 0.3 eV between those cases, r²SCAN+rVV10 had the right sign in 8, and was off by 0.39 eV (72%) on average. The references are all one laboratory's, from growth that may not have reached equilibrium, and no compound was checked.", "On our structures, mostly of non-metals, VASP's single points repeated 133 of r²SCAN+rVV10's barriers to 0.008 eV on average (1% of their mean size), and 159 reaction energies to 0.012 eV (1%). A finer k-mesh moved such values by under 0.01 eV on average (under 1%), and by 0.17 eV at most.", "Segregation energies can depend more on the k-mesh than that average, where the dopant gives a carrier. A dopant can also give its carrier to the surface's own states, and its energy then needn't have levelled off by the deep reference's layer.", "Energies are electronic ones, extrapolated to no smearing, with no zero-point, thermal or entropy terms and no spin–orbit coupling. They hold for this slab and coverage, and the slab's size wasn't varied for this case."], "doubts": ["Some of these results are doubtful; see the notes after them."], "values": [{"quantity": "segregation energy to the top atomic layer", "definition": "The neutral slab's energy with the Zn atom there, less that with it in the sixth atomic layer, so it's negative where the shallower site is favoured. There is one Zn atom to 132 Å² of the face, so neither state is the dilute bulk's.", "eV": {"r²SCAN+rVV10": -1.13, "HSE06-D3(BJ)": -1.56, "rev-vdW-DF2": -0.86, "RPBE": -0.94}, "agreement": "The slab's 3 methods with dispersion agree on the sign, and span 0.70 eV, or 62% of r²SCAN+rVV10's value. RPBE, without dispersion, has the same sign as r²SCAN+rVV10."}, {"quantity": "segregation energy to the second atomic layer", "definition": "As for the value before, at this site.", "eV": {"r²SCAN+rVV10": 0.03, "HSE06-D3(BJ)": -0.18, "rev-vdW-DF2": 0.06, "RPBE": 0.02}, "agreement": "The slab's 3 methods with dispersion disagree on the sign, and span 0.24 eV."}, {"quantity": "segregation energy to the third atomic layer", "definition": "As for the value before, at this site.", "eV": {"r²SCAN+rVV10": -0.32, "HSE06-D3(BJ)": -0.47, "rev-vdW-DF2": -0.29, "RPBE": -0.29}, "agreement": "The slab's 3 methods with dispersion agree on the sign, and span 0.18 eV, or 56% of r²SCAN+rVV10's value. RPBE, without dispersion, has the same sign as r²SCAN+rVV10."}, {"quantity": "segregation energy to the fourth atomic layer", "definition": "As for the value before, at this site.", "eV": {"r²SCAN+rVV10": -0.06, "HSE06-D3(BJ)": -0.25, "rev-vdW-DF2": -0.03, "RPBE": -0.07}, "agreement": "The slab's 3 methods with dispersion agree on the sign, and span 0.22 eV. RPBE, without dispersion, has the same sign as r²SCAN+rVV10."}], "states": {"about": "All of these are r²SCAN+rVV10's, unless a key names another method. An atom's number is its place in the cell, and a bonded neighbour is any atom within about 1.3 times the sum of the covalent radii, which at a saddle can be a mere contact. Atoms' moments are Hirshfeld's. A slab's gap and edges are those of the whole thin slab at its k-points, surface states and underside included, so they aren't the material's own. Those points omit Γ, so they can overstate even the slab's gap, and serve only to compare states. The dipole is the whole cell's, and is positive where its positive end is on top.", "each": [{"state": "Zn in the top atomic layer", "formula": "Ga₇₉ZnN₈₀H₁₆", "forms_relaxed_by_dft": 1, "bonded_neighbours_Å": {"Zn2": "N23 1.93, N22 1.93, N6 1.93"}, "bader_charges_e": {"Zn2": 1.12}, "moments_muB": {"cell": 1.0, "N6": 0.75}, "gap_eV": {"r²SCAN+rVV10": 1.04, "HSE06-D3(BJ)": 1.96}, "band_edges_from_the_vacuum_eV": {"r²SCAN+rVV10": {"highest_filled": -5.85, "lowest_empty": -4.81}, "HSE06-D3(BJ)": {"highest_filled": -6.23, "lowest_empty": -4.27}}, "dipole_e_Å": 0.22, "positions_Å": "Zn2 4.77 2.58 19.21; N6 4.77 4.50 19.26; N22 3.12 1.90 18.48; N23 6.41 1.90 18.48"}, {"state": "Zn in the second atomic layer", "formula": "Ga₇₉ZnN₈₀H₁₆", "forms_relaxed_by_dft": 1, "bonded_neighbours_Å": {"Zn18": "N13 1.92, N14 1.93, N22 1.99, N46 2.09"}, "bader_charges_e": {"Zn18": 1.17}, "moments_muB": {"cell": 1.0, "N14": 0.38, "N46": 0.19, "N13": 0.17}, "gap_eV": {"r²SCAN+rVV10": 0.34, "HSE06-D3(BJ)": 0.82}, "band_edges_from_the_vacuum_eV": {"r²SCAN+rVV10": {"highest_filled": -5.69, "lowest_empty": -5.35}, "HSE06-D3(BJ)": {"highest_filled": -5.85, "lowest_empty": -5.03}}, "dipole_e_Å": 0.14, "positions_Å": "N13 1.53 -0.67 19.43; N14 4.81 -0.68 19.34; Zn18 3.15 -0.01 18.62; N22 3.17 1.97 18.50; N46 3.18 -0.68 16.64"}, {"state": "Zn in the third atomic layer", "formula": "Ga₇₉ZnN₈₀H₁₆", "forms_relaxed_by_dft": 1, "bonded_neighbours_Å": {"Zn34": "N53 1.98, N54 1.98, N38 2.01, N22 2.14"}, "bader_charges_e": {"Zn34": 1.1}, "moments_muB": {"cell": 1.0, "N6": 0.22, "N5": 0.22, "N38": 0.14}, "gap_eV": {"r²SCAN+rVV10": 0.07, "HSE06-D3(BJ)": 0.53}, "band_edges_from_the_vacuum_eV": {"HSE06-D3(BJ)": {"highest_filled": -6.13, "lowest_empty": -5.6}}, "dipole_e_Å": 0.26, "positions_Å": "N22 3.18 1.87 18.64; Zn34 3.18 2.56 16.61; N38 3.18 4.58 16.67; N53 1.54 1.91 15.71; N54 4.82 1.91 15.71"}, {"state": "Zn in the fourth atomic layer", "formula": "Ga₇₉ZnN₈₀H₁₆", "forms_relaxed_by_dft": 1, "bonded_neighbours_Å": {"Zn50": "N46 1.98, N54 2.00, N78 2.01, N47 2.05"}, "bader_charges_e": {"Zn50": 1.14}, "moments_muB": {"cell": 1.0, "N15": 0.3, "N47": 0.27}, "gap_eV": {"r²SCAN+rVV10": 0.19, "HSE06-D3(BJ)": 0.77}, "band_edges_from_the_vacuum_eV": {"r²SCAN+rVV10": {"highest_filled": -5.75, "lowest_empty": -5.56}, "HSE06-D3(BJ)": {"highest_filled": -6.06, "lowest_empty": -5.29}}, "dipole_e_Å": 0.26, "positions_Å": "N46 3.12 -0.67 16.72; N47 6.41 -0.68 16.71; Zn50 4.72 -0.01 15.76; N54 4.75 1.99 15.74; N78 4.78 -0.68 13.87"}, {"state": "Zn in the sixth atomic layer", "formula": "Ga₇₉ZnN₈₀H₁₆", "forms_relaxed_by_dft": 1, "bonded_neighbours_Å": {"Zn82": "N77 2.00, N78 2.00, N86 2.00, N110 2.03"}, "bader_charges_e": {"Zn82": 1.14}, "moments_muB": {"cell": 1.0, "N110": 0.16}, "gap_eV": {"r²SCAN+rVV10": 0.09, "HSE06-D3(BJ)": 0.31}, "band_edges_from_the_vacuum_eV": {"HSE06-D3(BJ)": {"highest_filled": -6.26, "lowest_empty": -5.95}}, "dipole_e_Å": 0.19, "positions_Å": "N77 1.53 -0.68 13.93; N78 4.82 -0.68 13.93; Zn82 3.17 -0.01 13.01; N86 3.18 1.99 12.98; N110 3.18 -0.68 11.10"}]}, "notes_on_the_results": {"doubts": ["In at least one state a carrier lies partly on the slab's held underside, so the energies may differ from a thick crystal's."]}, "run_times": ["r²SCAN+rVV10 relaxation in our DFT code, with the learned potential PET-MAD choosing the steps, 5 runs (176 atoms): 452 to 1,899 s each on 32 vCPUs (AMD EPYC, Intel Xeon).", "r²SCAN+rVV10 single point in our DFT code, with a search for lower electronic states, 5 runs (176 atoms): 299 to 549 s each on 32 vCPUs (AMD EPYC 9755, Intel Xeon).", "rev-vdW-DF2 single point in our DFT code, with a search for lower electronic states, 5 runs (176 atoms): 242 to 390 s each on 32 vCPUs (AMD EPYC, AMD EPYC 9755, Intel Xeon).", "RPBE single point in our DFT code, with a search for lower electronic states, 5 runs (176 atoms): 148 to 346 s each on 32 vCPUs (AMD EPYC, AMD EPYC 9755, Intel Xeon).", "HSE06-D3(BJ) single point in our DFT code, with a search for lower electronic states, 5 runs (176 atoms): 925 to 2,355 s each on 32 vCPUs (AMD EPYC, AMD EPYC 9755)."]}